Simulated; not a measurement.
{"formula": "ZrAg", "space_group": "P4/nmm", "property": "relaxed structure and ground state", "method": {"name": "MS2", "program": "VASP 6.6.1", "in_general": "The crystal is relaxed with density functional theory in VASP, a plane-wave PAW code, using MS2, a meta-GGA functional, with spin. DFT starts from a learned potential's guess (PET-MAD or PET-OMat) where that lies near the starting structure, and from the starting structure too where the guess goes far. A few collinear magnetic orders are tried wherever a moment survives, and the relaxation keeps the starting symmetry unless such an order lowers it. All this is at 0 K, for perfectly ordered crystals, without zero-point energy, spin–orbit coupling, a Hubbard U or long-range dispersion forces. VASP gives the energies, forces and stresses, and our own optimiser moves the atoms and the cell, with the stress corrected for the finite cutoff. In our tests, runs on one structure settled in states up to 0.17 eV per atom apart, and volumes were up to 8% too small."}, "structure": {"origin_choice": 2, "cell": {"a": 3.463, "c": 6.568}, "sites": [["Zr", "2c", 0.25, 0.25, 0.1453], ["Ag", "2c", 0.25, 0.25, 0.6114]], "relaxed_in": "MS2", "starting_structure": "a measured one from the Crystallography Open Database", "before_relaxation": {"space_group": "P4/nmm", "origin_choice": 2, "cell": {"a": 3.468, "c": 6.603}, "sites": [["Zr", "2c", 0.25, 0.25, 0.145], ["Ag", "2c", 0.25, 0.25, 0.605]]}}, "values": {"volume_Å3_per_atom": 19.69, "density_g_per_cm3": 8.39, "formation_energy_eV_per_atom": -0.162, "band_gap_eV": 0.0, "magnetic_order": "none"}, "measured": ["Measured at an unlisted temperature: a = 3.468 Å and c = 6.603 Å (Acta Chemica Scandinavica, 1952; COD 1509569). The relaxed volume is 0.8% smaller. In the measured cell, the relaxed fractional coordinates put every atom within 0.05 Å of its measured place."], "notes_on_the_results": {"notes": ["Relaxed ZrAg: space group P4/nmm, 4 atoms in the primitive cell, 19.69 Å³ per atom, 8.39 g/cm³", "Neighbours: Zr has 6 Ag (4 at 2.92, 1 at 3.06 and 1 at 3.51 Å) and 8 Zr (4 at 3.10 and 4 at 3.46 Å). Ag has 4 Ag at 2.85 Å and 6 Zr (4 at 2.92, 1 at 3.06 and 1 at 3.51 Å) [4 more Ag at 3.46 Å].", "Formation energy: −0.162 eV per atom, from hcp Zr (space group P6_3/mmc) and fcc Ag (space group Fm-3m).", "Magnetism: no moments. No lower state came from starting with parallel spins.", "Band gap (MS2): none, so it is a metal. The density of states at the Fermi level, averaged over about 0.1 eV, is 0.57 per eV per atom."]}, "run_times": {"this_calculation": ["VASP, MS2 single point, 3 runs (4 atoms, light settings): from 52 s (294 k-points) to 1.7 min (294 k-points, spin-polarised) on 4 vCPUs, summing to 3.8 min.", "The learned potential PET-OMat, finite-difference Hessian to precondition DFT's relaxation, 2 runs (4 atoms): 9 to 10 s each on 4 vCPUs.", "VASP, MS2 relaxation (4 atoms, 216 k-points, 3 steps): 2.6 min on 4 vCPUs (AMD EPYC).", "VASP, MS2 relaxation (4 atoms, 1,352 k-points, 3 steps): 5.1 min on 16 vCPUs (AMD EPYC).", "VASP, MS2 single point with band energies (4 atoms, 512 k-points, bands at 152 k-points): 5.5 min on 4 vCPUs (AMD EPYC).", "Together these used 2.2 vCPU-hours."]}}